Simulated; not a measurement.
{"formula": "Cr23C6", "space_group": "Fm-3m", "property": "relaxed structure and ground state", "method": {"name": "OFR2", "program": "VASP 6.6.1", "in_general": "The crystal is relaxed with density functional theory in VASP, a plane-wave PAW code, using OFR2, a meta-GGA functional that takes the density's Laplacian in place of the orbitals' kinetic energy, with spin. DFT starts from a learned potential's guess (PET-MAD or PET-OMat) where that lies near the starting structure, and from the starting structure too where the guess goes far. A few collinear magnetic orders are tried wherever a moment survives, and the relaxation keeps the starting symmetry unless such an order lowers it. All this is at 0 K, for perfectly ordered crystals, without zero-point energy, spin–orbit coupling, a Hubbard U or long-range dispersion forces. VASP gives the energies, forces and stresses, and our own optimiser moves the atoms and the cell, with the stress corrected for the finite cutoff. In our tests 14 of 17 magnets with up to four atoms gave a result, for 4 to 38 core-hours each, and most larger ones hadn't after three hours on 16 CPUs. Its stress missed its energy's slope by enough to move the volumes of elemental H, Mn and Fe by 4 to 5%, and its forces on Zr were noisy by up to 0.08 eV/Å. Two elements that it doesn't take here converged in it to energies that seem too low by over 0.1 eV per atom, and a compound could do the same.", "caveats": ["In our tests this functional took one or more elements, which it isn't run on, to energies that seem too low by over 0.1 eV per atom. A compound could do the same."]}, "structure": {"cell": {"a": 10.467}, "sites": [["Cr", "4a", 0, 0, 0], ["Cr", "8c", 0.25, 0.25, 0.25], ["Cr", "32f", 0.3806, 0.3806, 0.3806], ["Cr", "48h", 0, 0.1701, 0.1701], ["C", "24e", 0.2777, 0, 0]], "relaxed_in": "OFR2", "starting_structure": "a measured one from the Crystallography Open Database", "before_relaxation": {"space_group": "Fm-3m", "cell": {"a": 10.65}, "sites": [["Cr", "4a", 0, 0, 0], ["Cr", "8c", 0.25, 0.25, 0.25], ["Cr", "32f", 0.3809, 0.3809, 0.3809], ["Cr", "48h", 0, 0.1699, 0.1699], ["C", "24e", 0.2765, 0, 0]]}}, "values": {"volume_Å3_per_atom": 9.89, "density_g_per_cm3": 7.34, "formation_energy_eV_per_atom": -0.065, "band_gap_eV": 0.0, "magnetic_order": "none"}, "measured": ["Measured at an unlisted temperature: a = 10.650 Å (Bowman et al., Acta Crystallographica B 28, 3102, 1972; COD 2107332). The relaxed volume is 5.1% smaller. In the measured cell, the relaxed fractional coordinates put every atom within 0.02 Å of its measured place."], "notes_on_the_results": {"notes": ["Relaxed Cr₂₃C₆: space group Fm-3m, 29 atoms in the primitive cell, 9.89 Å³ per atom, 7.34 g/cm³", "Neighbours: Cr1 has 12 Cr at 2.52 Å [cuboctahedron]. Cr2 has 16 Cr (4 at 2.37 and 12 at 2.87 Å). Cr3 has 3 C at 2.07 Å and 10 Cr (1 at 2.37, 3 at 2.50 and 6 at 2.59 Å). Cr4 has 2 C at 2.11 Å (155° apart) and 12 Cr at 2.37 to 2.87 Å. C has 8 Cr (4 at 2.07 and 4 at 2.11 Å) [CCr₈ square antiprism].", "Formation energy: −0.065 eV per atom, from antiferromagnetic bcc Cr (space group Im-3m) and graphite (space group P6_3/mmc).", "Magnetism: no moments. No lower state came from starting with parallel or opposed spins.", "Band gap (OFR2): none, so it is a metal. The density of states at the Fermi level, averaged over about 0.1 eV, is 0.66 per eV per atom."]}, "run_times": {"this_calculation": ["The learned potential PET-OMat, first guess at the structure, which DFT may not use (29 atoms): 7 s on 4 vCPUs (Intel Xeon).", "VASP, OFR2 single point, 8 runs (29 atoms, light settings): from 16 min (5×5×5 k-mesh) to 2.8 h (4×4×4 k-mesh, spin-polarised) on 4 vCPUs (AMD EPYC), summing to 7.4 h.", "VASP, OFR2 single point, 14 runs: from 6.9 min (29 atoms, 5×5×5 k-mesh, spin-polarised, light settings) to 63 min (58 atoms, 64 k-points, spin-polarised, light settings) on 16 vCPUs, summing to 5.3 h.", "VASP, OFR2 single point (29 atoms, 5×5×5 k-mesh, spin-polarised, light settings): 49 min on 32 vCPUs (AMD EPYC).", "The learned potential PET-OMat, finite-difference Hessian to precondition DFT's relaxation, 2 runs (29 atoms): 9 to 12 s each on 4 vCPUs.", "VASP, OFR2 relaxation, 2 runs (29 atoms, 4×4×4 k-mesh): 14 min (4 steps) and 4.1 h (spin-polarised, 6 steps) on 16 vCPUs (AMD EPYC).", "VASP, OFR2 single point with band energies (29 atoms, 6×6×6 k-mesh, bands at 32 k-points): 20 min on 16 vCPUs (AMD EPYC).", "Together these used 215 vCPU-hours."]}}